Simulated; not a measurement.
{"formula": "PuTcB2", "space_group": "Pnma", "property": "magnetic ground state among collinear orders", "method": {"name": "r²SCAN", "program": "dft", "known_error": "On compounds of Ce, Yb and the actinides in our tests, it told rightly whether a magnet has a net moment or is an antiferromagnet in 29 of 41, and gave moments to 30 of 43 that have no magnetic order."}, "notes": ["The moments are spins alone, and a site's is that within a sphere whose radius is about 0.4 of its atom's shortest bond.", "The values with spin–orbit coupling rest on a further run, with no atom moved and the spins started along c. All the others leave it out.", "A partly filled 5f shell has several states in r²SCAN, and a calculation can end in one that is up to 0.1 eV per atom above the lowest, with another gap and another ranking of the magnetic orders. In our tests, r²SCAN's volumes for metals with moments on plutonium ran from 6% too small to 10% too large.", "The moments on plutonium are the spins alone, without the orbital moment, which opposes the spin and is usually as large or larger. The real moments on plutonium, and their order, may be quite different, and in many such metals they vanish. With five 5f electrons plutonium's real moment is about 1 μB at most, and with six it is zero, so a larger spin here doesn't mean a larger real moment.", "DFT can miss strong correlation in the 5f bands of plutonium, so the real states at the Fermi level may be quite different.", "r²SCAN can give a metal moments that are too large, or that the real one lacks, and can choose the wrong order."], "caution": "Some of these results are doubtful; see the notes after them.", "structure": {"cell": {"a": 5.835, "b": 5.379, "c": 6.447}, "sites": [["Pu", "4c", 0.0033, 0.25, 0.1572], ["Tc", "4c", 0.1916, 0.25, 0.6835], ["B", "8d", 0.1268, 0.5836, 0.4629]], "relaxed_in": "r²SCAN", "starting_structure": "a calculated one from the Materials Project"}, "values": {"magnetic_order": "antiferromagnetic", "kind_of_order_is_decided_in_this_method": true, "net_moment_μB_per_formula_unit": 0.0, "site_moments_μB": {"Pu": [4.22, -4.22], "Tc": [0.07, -0.07]}, "with_spin_orbit": {"sizes_of_spin_moments_μB": {"Pu": 3.94}}, "without_it_on_the_same_k_points": {"sizes_of_spin_moments_μB": {"Pu": 4.22}}, "list_of_orders_from_another_structure_or_filling": [{"order": "spins opposed in all of the Pu–Pu pairs at 3.20 Å, half at 3.32 Å, none at 5.89 Å and none at 5.91 Å", "energy_meV_per_magnetic_atom": -33}, {"order": "spins opposed in none of the Pu–Pu pairs at 3.20 Å, half at 3.32 Å, none at 5.89 Å and none at 5.91 Å", "energy_meV_per_magnetic_atom": -24}, {"order": "spins opposed in all of the Pu–Pu pairs at 3.20 Å, half at 3.32 Å, none at 5.89 Å and all at 5.91 Å", "energy_meV_per_magnetic_atom": -14.4}, {"order": "spins opposed in half of the Pu–Pu pairs at 3.20 Å, half at 3.32 Å, all at 5.89 Å and half at 5.91 Å", "energy_meV_per_magnetic_atom": -9.0}, {"order": "parallel spins", "energy_meV_per_magnetic_atom": 0}, {"order": "the ground state's order (spins opposed in all of the Pu–Pu pairs at 3.20 Å, all at 3.32 Å, none at 5.89 Å and all at 5.91 Å)", "energy_meV_per_magnetic_atom": 7.2}]}, "ground_state": {"method": "r²SCAN", "program": "dft", "energy_above_hull_meV_per_atom": 0}, "notes_on_the_results": {"notes": ["By their coarse meshes of k-points, the list's energies can be several meV off.", "The runs in the list of orders had another structure, spin state or filling of the orbitals than the ground state, so their energies don't measure the coupling of its spins.", "Spins are opposed in all of the Pu–Pu pairs at 3.15 Å and in all at 3.37 Å. The spins form alternating (110) layers, 2.0 Å apart.", "This is the lowest state found from 13 collinear starts. The list's distances and energies, per Pu, are from rougher runs with fewer k-points, on the structure to which parallel spins first relaxed. With the two compared states relaxed and with the full k-points, this state lies 18.6 meV per Pu below parallel spins. The order that is lowest in the list ends 18.1 meV per Pu above this one. The list leaves out further states, from −3.2 up.", "This order ends lower than in the list, after a relaxation that shifts atoms by up to 0.06 Å.", "Parallel spins gain 49 meV per Pu in another structure, to which an opposed order led, and the comparison allows for that. Much of that gain may come from another filling of the f orbitals, and not from the atoms' moves."]}}